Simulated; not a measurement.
{"formula": "Na3PtIn3O8", "space_group": "R-3m", "property": "band gap", "method": {"name": "HSE06, without phonons or spin–orbit coupling, but for the values that name the coupling", "program": "dft", "known_error": "We have no test on such crystals, and in our tests on nine compounds of Pd, Pt or Ir without moments, none an oxide, fluoride or chloride, HSE06 missed the measured gap by 0.3 eV on average, either way."}, "notes": ["If this gap lies between the filled and the empty d levels of Pt, excitations within that shell can absorb light far below it.", "The change that spin–orbit coupling makes to the gap is from HSE06 made self-consistent with it."], "values": {"band_gap_eV": 3.53, "gap_type": "direct", "valence_top_at": "Γ", "conduction_bottom_at": "Γ", "least_direct_gap_eV": 3.53, "band_gap_with_spin_orbit_eV": 3.34, "least_direct_gap_with_spin_orbit_eV": 3.34}, "structure": {"cell": {"a": 6.431, "c": 16.249}, "sites": [["Na", "9d", 0.5, 0, 0.5], ["Pt", "3a", 0, 0, 0], ["In", "9e", 0.5, 0, 0], ["O", "6c", 0, 0, 0.2622], ["O", "18h", 0.1555, 0.8445, 0.0665]], "relaxed_in": "r²SCAN", "starting_structure": "a calculated one from the Alexandria database"}, "ground_state": {"method": "r²SCAN", "program": "dft", "energy_above_hull_meV_per_atom": 1, "band_gap_eV": 2.5, "band_gap_with_spin_orbit_eV": 2.3, "magnetic_order": "none"}, "run_times": {"this_property": ["HSE06 single point, 2 runs (15 atoms): 13 s (25 k-points) and 21 s (4×4×4 k-mesh) on 16 vCPUs (Intel Xeon).", "HSE06+SOC single point (15 atoms, 25 k-points): 45 s on 16 vCPUs (Intel Xeon).", "Together these used 21 vCPU-minutes."]}}